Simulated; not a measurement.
{"material": "amorphous SiO₂/largely crystalline HfO₂ with an oxide layer of 50% In and 50% U", "family": "dipole layers between amorphous silica and largely crystalline hafnia", "design": {"dopant": "U", "codopant": "In", "share": 50}, "added_cations_1e14_per_cm2": {"In": 3.63, "U": 3.63}, "method": "Learned potentials made this structure. NEP89 quenched the two films, and PET-MAD relaxed them, and then, with every mass set to 25 u, melted the middle of the stack at 5000 K, held it at 3200 K for 4.5 ps, cooled it to 1400 K in 9 ps and then to 100 K, and relaxed it. r²SCAN at 500 eV (PAW, Γ point, dipole correction) then relaxed it for up to 12 steps, towards 0.12 eV/Å. Atoms tagged 0 stayed where the potentials put them, and those tagged 2 moved as one body. The undoped stacks' and crystalline oxides' values were calculated beforehand in the DFT code, with the same PAW files. A threshold shift is the vacuum step of a blank, which is the same stack with a layer of HfO₂, less this stack's.", "check_against_measurements": "This method missed its check: for six elements, differences between mean shifts were 0.32 V off, where 0.25 was allowed and predicting no change gives 0.44. That supports a large change's direction, and not its size. The other quantities are unchecked. No measured shift was compared for In. No measured shift was compared for U.", "limits": "There is no silicon channel, gate metal or fixed charge, and the layer was put at the interface by hand. The potentials have no explicit long-range electrostatics. PET-MAD's energies favour large dipoles more than r²SCAN's do, so it probably exaggerates differences between layers. The slab's free faces can set its gap. The melt's height is fixed by an assumed volume for each oxide, which the added thickness mostly repeats.", "note": "This is one small glass. Its step scatters from glass to glass by 0.6 to 1.2 V, depending on the layer, so only the mean of many is a prediction. A state's shares are as the DFT code divides it among the atoms, and another division would give other shares.", "zero_of_the_shifts": "The blank only adds HfO₂ to HfO₂, which should shift nothing, yet its vacuum step lies 0.26 ± 0.05 V from that of the stack with no layer, for an unknown cause. So the zero of these shifts is unsure by about that much, and those from the blank were mostly more negative than the measured ones. This layer's mean shift is negative from the blank and positive from the stack with no layer, so the calculation doesn't show which way it moves a threshold.", "threshold_shift_of_all_cells_V": {"mean": -0.14, "standard_error": 0.062, "cells": 125, "mean_from_the_stack_with_no_layer": 0.115}, "r2SCAN": {"vacuum_step_hafnia_less_silica_eV": -1.201, "slab_gap_eV": 2.0, "highest_filled_state_shares": {"O": 0.95, "Si": 0.0, "Hf": 0.05, "U": 0.0, "In": 0.0}, "lowest_empty_state_shares": {"O": 0.1, "Si": 0.0, "Hf": 0.0, "U": 0.89, "In": 0.0}, "threshold_shift_V": 0.467, "largest_force_left_eV_per_angstrom": 0.986, "dopants": {"In": {"effective_coordination_number": 4.38, "oxygen_bond_angstrom": 2.102, "share_of_its_oxygens_on_Si": 0.41, "share_of_its_oxygens_on_Hf": 0.53}, "U": {"effective_coordination_number": 4.15, "oxygen_bond_angstrom": 2.006, "share_of_its_oxygens_on_Si": 0.3, "share_of_its_oxygens_on_Hf": 0.45}}, "Si_O_Si_bridges": 40, "oxygens_on_one_Si": 16, "O_O_bonds": 0}, "structure_from_the_learned_potentials": {"cell_angstrom": [10.5, 10.5, 30.0], "elements": "O O Si O O O O O O O Si O O O Si Si O O Si Si O O Si Si O O Si O Si Si O Si Si Si Si Si O Si Si O Si O Si O O O O O Si O O O O O O Si O O O O O O O Si O O Si O O O O O O Hf Hf Hf O O O Hf O O O O O Hf O O O Hf Hf Hf O O O Hf O O O O O Hf O O O O O O O Hf O O O O Hf O Hf O O Hf Hf O O O Hf O O O O O Hf O Hf Hf Hf Hf O Hf O O O Hf O Hf O O U O O O O O U O In O U O O O O In In O U O O In O O", "tags": "10100010110100101111011010000011100011111111101011110000100000100001011122112221211122111112122221211212212122121111121221112222222111121112222111111111111111111111111111", "positions_angstrom": [[8.4, 8.764, 10.052], [10.096, 2.97, 6.145], [3.168, 1.258, 12.25], [10.276, 7.886, 8.269], [8.275, 9.634, 7.625], [0.673, 5.413, 7.387], [7.262, 5.605, 11.13], [6.567, 9.819, 5.48], [1.024, 6.267, 9.822], [0.054, 6.958, 16.719], [7.968, 6.648, 6.494], [4.384, 4.693, 15.709], [10.433, 0.871, 7.69], [6.603, 4.826, 8.486], [9.279, 8.59, 13.542], [10.237, 1.318, 6.135], [1.924, 3.576, 15.056], [8.302, 0.776, 16.499], [8.06, 1.897, 11.127], [1.542, 5.032, 10.7], [8.426, 7.992, 5.639], [3.847, 2.386, 11.329], [4.806, 1.334, 14.961], [3.906, 7.888, 8.044], [1.41, 9.882, 9.645], [9.047, 0.356, 5.511], [1.273, 0.52, 8.521], [5.052, 3.951, 6.665], [8.095, 9.594, 6.012], [8.754, 8.41, 8.577], [7.282, 3.059, 10.324], [2.674, 9.235, 10.463], [3.966, 3.333, 10.043], [2.573, 0.771, 5.981], [4.541, 2.48, 7.116], [5.128, 10.182, 6.146], [3.275, 10.37, 11.432], [8.911, 9.794, 16.252], [7.759, 9.484, 11.335], [4.662, 5.631, 19.059], [6.64, 4.535, 10.095], [6.605, 8.53, 11.942], [3.242, 3.655, 16.035], [2.668, 4.281, 9.823], [1.809, 5.326, 12.263], [2.347, 10.496, 7.417], [4.106, 1.016, 13.575], [4.578, 6.407, 7.896], [10.446, 2.765, 9.678], [0.351, 3.857, 10.849], [5.073, 4.412, 10.422], [9.471, 1.674, 10.327], [7.896, 7.128, 8.063], [5.435, 1.147, 6.827], [3.135, 2.264, 6.32], [9.962, 4.317, 7.108], [8.437, 7.187, 13.329], [4.354, 2.448, 8.722], [2.32, 7.533, 7.806], [6.473, 6.124, 6.137], [8.878, 5.3, 6.384], [1.109, 0.936, 5.3], [3.853, 8.615, 9.511], [0.96, 6.769, 8.281], [9.624, 3.639, 8.554], [4.681, 8.892, 7.031], [5.628, 5.337, 7.288], [1.345, 1.992, 9.267], [3.78, 10.468, 5.222], [8.418, 2.278, 12.632], [1.684, 1.694, 12.647], [0.009, 9.939, 16.29], [5.724, 5.677, 22.768], [6.979, 2.175, 24.349], [0.372, 5.529, 20.672], [0.429, 9.328, 20.576], [8.448, 5.679, 22.954], [5.725, 2.176, 22.767], [5.687, 0.426, 24.724], [8.361, 4.1, 18.581], [5.686, 7.432, 24.724], [10.067, 7.427, 21.093], [4.532, 0.367, 20.991], [0.092, 8.549, 18.748], [0.432, 3.928, 24.716], [9.564, 7.427, 23.242], [8.555, 9.346, 14.738], [5.051, 8.824, 18.728], [2.482, 4.098, 17.434], [5.694, 2.218, 20.55], [1.292, 8.712, 17.081], [6.981, 9.174, 24.349], [9.734, 0.371, 21.208], [3.2, 2.178, 22.963], [5.728, 9.172, 22.766], [9.562, 3.927, 23.241], [0.433, 0.427, 24.716], [0.342, 8.148, 13.71], [8.449, 9.176, 22.955], [4.505, 3.95, 21.133], [7.246, 0.486, 11.025], [4.312, 7.43, 23.254], [8.207, 8.705, 17.197], [8.129, 7.425, 24.772], [2.874, 3.927, 24.776], [2.646, 8.718, 15.328], [5.686, 3.93, 24.724], [7.24, 6.996, 20.103], [8.127, 3.927, 24.768], [1.724, 9.176, 24.349], [9.633, 3.978, 21.193], [0.432, 7.427, 24.716], [6.205, 0.94, 18.894], [1.455, 3.612, 20.226], [5.918, 5.673, 20.651], [9.082, 9.558, 12.282], [10.48, 2.145, 20.504], [0.475, 5.671, 22.76], [9.694, 5.633, 19.082], [1.726, 5.675, 24.348], [6.981, 5.677, 24.349], [4.714, 7.361, 21.135], [8.14, 9.25, 19.74], [7.632, 5.921, 17.683], [9.562, 0.428, 23.243], [3.197, 9.18, 22.963], [2.873, 0.428, 24.778], [3.198, 5.679, 22.962], [0.472, 2.175, 22.761], [8.129, 0.426, 24.771], [4.313, 0.428, 23.255], [2.996, 7.442, 17.537], [4.344, 8.748, 16.589], [3.509, 7.463, 19.48], [8.69, 7.448, 18.661], [4.314, 3.93, 23.252], [2.384, 8.904, 20.257], [6.624, 1.479, 17.031], [5.249, 0.078, 15.956], [0.474, 9.172, 22.761], [8.445, 2.176, 22.955], [1.726, 2.177, 24.348], [2.872, 7.427, 24.777], [3.164, 4.149, 19.369], [2.195, 6.003, 19.961], [1.252, 0.721, 19.86], [6.364, 9.561, 20.376], [9.856, 4.042, 16.947], [2.043, 8.117, 11.436], [2.787, 10.039, 17.539], [5.524, 7.458, 15.752], [7.015, 3.401, 17.184], [0.542, 5.136, 16.012], [4.992, 5.777, 12.693], [6.088, 5.548, 16.39], [7.029, 0.649, 21.217], [6.539, 6.629, 12.959], [9.872, 4.166, 14.268], [6.246, 2.103, 14.923], [9.242, 2.396, 19.023], [6.895, 3.878, 20.059], [0.939, 3.506, 13.114], [3.175, 0.401, 19.327], [4.097, 8.01, 13.246], [2.325, 7.725, 13.461], [3.864, 2.146, 16.023], [4.063, 2.344, 19.211], [7.902, 3.336, 14.233], [7.026, 5.143, 14.474], [1.767, 6.14, 14.956]]}, "structure_after_r2SCAN": {"cell_angstrom": [10.5, 10.5, 30.0], "elements": "O O Si O O O O O O O Si O O O Si Si O O Si Si O O Si Si O O Si O Si Si O Si Si Si Si Si O Si Si O Si O Si O O O O O Si O O O O O O Si O O O O O O O Si O O Si O O O O O O Hf Hf Hf O O O Hf O O O O O Hf O O O Hf Hf Hf O O O Hf O O O O O Hf O O O O O O O Hf O O O O Hf O Hf O O Hf Hf O O O Hf O O O O O Hf O Hf Hf Hf Hf O Hf O O O Hf O Hf O O U O O O O O U O In O U O O O O In In O U O O In O O", "tags": "10100010110100101111011010000011100011111111101011110000100000100001011122112221211122111112122221211212212122121111121221112222222111121112222111111111111111111111111111", "positions_angstrom": [[8.427, 8.844, 10.054], [10.096, 2.97, 6.145], [3.32, 1.219, 12.244], [10.276, 7.886, 8.269], [8.275, 9.634, 7.625], [0.673, 5.413, 7.387], [7.265, 5.649, 11.007], [6.567, 9.819, 5.48], [1.042, 6.286, 9.835], [0.49, 6.58, 16.793], [7.968, 6.648, 6.494], [4.954, 4.412, 15.848], [10.433, 0.871, 7.69], [6.603, 4.826, 8.486], [9.529, 8.143, 13.369], [10.237, 1.318, 6.135], [2.467, 3.419, 14.972], [8.375, -0.021, 16.448], [8.106, 1.978, 11.302], [1.567, 5.02, 10.656], [8.426, 7.992, 5.639], [3.833, 2.448, 11.337], [5.108, 1.146, 14.894], [3.906, 7.888, 8.044], [1.467, 9.902, 9.672], [9.047, 0.356, 5.511], [1.273, 0.52, 8.521], [5.052, 3.951, 6.665], [8.095, 9.594, 6.012], [8.754, 8.41, 8.577], [7.203, 3.022, 10.443], [2.748, 9.265, 10.467], [3.961, 3.353, 10.021], [2.573, 0.771, 5.981], [4.541, 2.48, 7.116], [5.128, 10.182, 6.146], [3.475, 10.386, 11.358], [9.038, 9.049, 16.119], [7.976, 9.457, 11.474], [4.933, 5.391, 19.012], [6.615, 4.501, 10.082], [6.884, 8.454, 12.155], [3.729, 3.446, 16.038], [2.658, 4.277, 9.738], [1.965, 5.278, 12.214], [2.347, 10.496, 7.417], [4.341, 1.003, 13.511], [4.578, 6.407, 7.896], [10.442, 2.778, 9.694], [0.396, 3.858, 10.869], [5.037, 4.467, 10.395], [9.461, 1.741, 10.408], [7.896, 7.128, 8.063], [5.435, 1.147, 6.827], [3.135, 2.264, 6.32], [9.962, 4.317, 7.108], [8.854, 6.789, 12.805], [4.354, 2.448, 8.722], [2.32, 7.533, 7.806], [6.473, 6.124, 6.137], [8.878, 5.3, 6.384], [1.109, 0.936, 5.3], [3.884, 8.59, 9.51], [0.96, 6.769, 8.281], [9.624, 3.639, 8.554], [4.681, 8.892, 7.031], [5.628, 5.337, 7.288], [1.327, 1.988, 9.275], [3.78, 10.468, 5.222], [8.512, 2.568, 12.723], [1.819, 1.536, 12.708], [0.116, 9.362, 16.044], [6.006, 5.399, 22.714], [7.26, 1.897, 24.296], [0.669, 5.228, 20.644], [0.764, 9.084, 20.554], [8.729, 5.401, 22.901], [6.006, 1.897, 22.714], [5.968, 0.148, 24.671], [8.733, 3.739, 18.532], [5.967, 7.154, 24.67], [10.284, 7.174, 20.979], [4.827, 0.073, 20.964], [0.302, 8.38, 18.709], [0.714, 3.649, 24.662], [9.845, 7.149, 23.189], [8.631, 8.512, 14.643], [5.232, 8.667, 18.694], [2.885, 3.863, 17.402], [5.983, 1.93, 20.478], [1.498, 8.459, 17.051], [7.262, 8.896, 24.296], [10.003, 0.07, 21.15], [3.481, 1.9, 22.91], [6.009, 8.894, 22.712], [9.843, 3.649, 23.188], [0.714, 0.148, 24.663], [0.578, 7.779, 13.714], [8.73, 8.898, 22.902], [4.818, 3.737, 21.071], [7.442, 0.483, 11.375], [4.593, 7.152, 23.2], [8.523, 7.91, 17.125], [8.41, 7.147, 24.719], [3.155, 3.649, 24.722], [2.946, 8.537, 15.168], [5.967, 3.651, 24.671], [7.468, 7.001, 20.374], [8.408, 3.649, 24.714], [2.005, 8.898, 24.296], [9.914, 3.688, 21.142], [0.713, 7.149, 24.663], [6.468, 0.842, 18.787], [1.718, 3.363, 20.184], [6.24, 5.389, 20.541], [9.374, 9.369, 12.336], [10.78, 1.846, 20.498], [0.756, 5.393, 22.706], [9.933, 5.354, 19.103], [2.007, 5.397, 24.294], [7.262, 5.399, 24.296], [4.972, 7.08, 21.068], [8.258, 9.115, 19.465], [7.624, 5.567, 18.165], [9.844, 0.15, 23.19], [3.478, 8.902, 22.91], [3.154, 0.15, 24.725], [3.479, 5.401, 22.908], [0.753, 1.897, 22.708], [8.41, 0.148, 24.717], [4.594, 0.15, 23.201], [3.223, 7.242, 17.456], [4.518, 8.614, 16.498], [3.786, 7.182, 19.395], [8.959, 7.164, 18.893], [4.595, 3.652, 23.199], [2.68, 8.624, 20.185], [6.98, 1.131, 16.91], [5.515, -0.163, 15.82], [0.755, 8.894, 22.708], [8.726, 1.898, 22.902], [2.007, 1.899, 24.294], [3.153, 7.149, 24.723], [3.459, 3.881, 19.392], [2.448, 5.744, 19.886], [1.599, 0.452, 19.903], [6.62, 9.178, 20.425], [10.373, 3.807, 17.109], [2.172, 8.179, 11.51], [2.934, 9.854, 17.45], [5.757, 7.365, 15.727], [7.808, 2.983, 16.84], [1.057, 4.842, 16.084], [5.592, 5.135, 13.007], [6.457, 5.618, 16.483], [7.304, 0.322, 21.126], [6.835, 6.439, 12.951], [10.298, 3.98, 14.48], [6.566, 1.854, 14.86], [9.52, 2.024, 19.028], [7.188, 3.561, 20.003], [1.194, 3.394, 13.104], [3.502, 0.085, 19.274], [4.326, 7.397, 13.042], [2.525, 7.394, 13.398], [4.265, 1.915, 16.068], [4.271, 2.064, 19.255], [8.188, 3.315, 14.567], [7.588, 5.271, 14.718], [2.223, 5.916, 14.942]]}, "run_times": ["melt and quench of 2 cells with the learned potential PET-MAD, 64 runs (170 atoms): 2,720 to 5,560 s each on 4 vCPUs (AMD EPYC, Intel Xeon).", "r²SCAN relaxation, 128 runs (170 atoms): 458 to 3,159 s each on 16 vCPUs (AMD EPYC, Intel Xeon).", "HSE06 single point, 4 runs (170 atoms): 828 to 1,350 s each on 16 vCPUs (AMD EPYC, Intel Xeon)."]}